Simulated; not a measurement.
{"formula": "CaAu4Ga4", "space_group": "P4_2/nmc", "property": "optical response and colour of a metal", "method": {"name": "r²SCAN", "program": "dft", "known_error": "In our tests on 21 metals, its reflectance near 633 nm missed the measured one by 4 percentage points in the median, but by 19 to 28 in copper, TiN and AuAl₂, and in an earlier test by 38 in VN."}, "notes": ["The spectrum is that of independent particles, without local fields or spin–orbit coupling. The free electrons' damping isn't calculated, but taken as 0.1 eV. The transitions between bands are smeared by 0.1 eV, and their lifetimes, which would smooth peaks and dips, are left out.", "A reflectance is a flat surface's at normal incidence, and the colour is that of its mirror reflection in daylight. They and ε are means over polarisations. The film is free-standing and has that mean ε, and the sunlight is AM1.5G. The sphere is far smaller than the wavelength, and a value for a range is a mean over photon energy.", "r²SCAN puts the filled d bands of Au too high, so any transitions from them begin too low, in a true metal by some tenths of an eV.", "The lowest plasmon is taken as the first energy at which ε₁ rises through zero with an ε₂ under 2, or under 5 if that zero is sharp. The strongest peak of energy loss can lie far higher. Over 8 eV ε₁ often grazes zero, so the plasmon can be many eV wide, and another zero could have counted. Its energy hasn't been tested against measurement."], "values": {"unscreened_plasma_energy_of_free_electrons_eV": 5.03, "least_unscreened_plasma_energy_over_polarisations_eV": 3.93, "polarisation_of_plasmon_and_onset": "across c", "lowest_plasmon_eV": 11.73, "interband_onset_eV": null, "reflectance_percent": {"450 nm": 64, "550 nm": 68, "633 nm": 70, "650 nm": 70}, "permittivity_at_633_nm": {"ε1": -14, "ε2": 22}, "interband_ε2": {"0.5 eV": 101, "0.75 eV": 68, "1 eV": 46, "1.25 eV": 35, "1.5 eV": 27, "2 eV": 21, "3 eV": 11, "5 eV": 4.4}, "plasmonic_quality_−ε1/ε2_at_633_nm": 0.65, "colour_CIELAB": {"L*": 86, "a*": 0, "b*": 4, "C*": 4}, "sunlight_absorbed_by_an_opaque_piece_percent": 28, "daylight_through_a_10_nm_film_percent": 21, "width_of_hyperbolic_range_eV": 0.0, "absorption_of_a_small_sphere_in_water_um2_per_um3": {"400 to 700 nm": 15, "700 to 1350 nm": 3.5}, "mean_interband_ε2_from_800_to_2500_nm": 51}, "structure": {"origin_choice": 2, "cell": {"a": 6.377, "c": 8.689}, "sites": [["Ca", "2a", 0.75, 0.25, 0.75], ["Au", "8g", 0.25, 0.0288, 0.5577], ["Ga", "8g", 0.25, 0.0222, 0.8559]], "relaxed_in": "r²SCAN", "starting_structure": "a calculated one from the Alexandria database"}, "ground_state": {"method": "r²SCAN", "program": "dft", "energy_above_hull_meV_per_atom": 61, "magnetic_order": "none"}, "notes_on_the_results": {"notes": ["The free electrons' plasma energy is 5.03 eV (5.5 across c and 3.9 along c). The plasmon is given for light polarised across c, where the crystal conducts best. With the transitions between bands, the lowest plasmon lies at 11.73 eV, where that polarisation's ε₁ rises through zero and ε₂, with the free electrons' part, is 1.2.", "For light polarised across c, the ε₂ of the transitions between bands is already over 1 at 0.3 eV, the lowest energy that is looked at, so no onset is given. A clear window, in which it stays under 1 just above the plasmon, is looked for only where the plasmon lies under 5 eV.", "At 633 nm, depending on the polarisation, it reflects 73% across c and 66% along c, a contrast of 7 points.", "The absorption of a small sphere of it in water has no strong, clear peak between 0.5 and 5 eV, but rises to 118 μm² per μm³ by 5 eV. The sphere's plasmon needs ε₁ near −3.5 and a small ε₂."]}, "run_times": {"this_property": ["r²SCAN single point with independent-particle optics (18 atoms, 245 k-points, 253 bands, k·p interpolation between the k-points): 5.1 min on 4 vCPUs (Intel Xeon)."]}}